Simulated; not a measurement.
{"formula": "SrBPO5", "space_group": "P3_121", "property": "surface energy and band edges", "of": {"face": "(2 1 -3 0)", "terminations": ["O (out of BO2), with O (out of BO3) at 1.01 Å, SrPO2 (out of Sr2BP2O2) at 1.16 Å, O at 1.52 Å, SrP (out of SrPO) at 2.05 Å, BO (out of BO2) at 2.26 Å, O at 2.44 Å, 2 O (out of 3 O) at 2.60 Å, O at 3.05 Å, BO3 at 3.19 Å, SrBPO2 (out of Sr2BP2O2) at 3.40 Å, O at 3.76 Å, SrP (out of SrPO) at 4.30 Å and BO2 at 4.52 Å beneath it as cut", "O (out of SrPO), with O at 0.31 Å, SrP (out of Sr2BP2O2) at 0.95 Å, O (out of 3 O) at 1.71 Å, O (out of BO2) at 2.05 Å, O (out of SrPO) at 2.25 Å, O at 2.56 Å, SrBP (out of Sr2BP2O2) at 3.20 Å, BO2 (out of BO3) at 3.42 Å, O at 3.55 Å, 3 O at 3.98 Å, O at 4.15 Å, BO (out of BO2) at 4.30 Å and SrPO at 4.53 Å beneath it as cut"]}, "method": {"name": "r²SCAN on a slab, with HSE06 for the band edges that are marked so", "program": "dft", "known_error": "In our tests on ten faces, ionisation energies were on average 0.4 eV off in HSE06 and 0.8 in r²SCAN, and up to 1.1 and 1.7 too low (MgO), and seven faces' affinities 0.3 and 0.4 eV off on average, and up to 0.9 and 1.2; the surface energy is untested."}, "notes": ["The band edges are the crystal's own, and leave out the face's states in the gap, which either side may hold.", "The cut isn't flat, but goes round some atoms.", "The cut breaks 19.4 Sr–O (2.48 to 2.74 Å) bonds per nm², for the two new faces together.", "The slab's two sides differ, so its energy and stress are their means, and any pair of numbers is in the order of the terminations.", "The slab is bare and stoichiometric. A learned potential (PET-OMat) chose its cut and starting positions, from which r²SCAN relaxed it, with its middle held. A reconstruction may have been missed.", "The remaining notes are on the crystal's structure and ground state.", "The gap in r²SCAN is typically 20 to 30% too narrow, by our tests."], "caution": "Some of these results are doubtful; see the notes after them.", "structure": {"cell": {"a": 6.864, "c": 6.823}, "sites": [["Sr", "3a", 0.3936, 0, "1/3"], ["B", "3a", 0.9013, 0, "1/3"], ["P", "3b", 0.4047, 0, "5/6"], ["O", "3b", 0.9557, 0, "5/6"], ["O", "6c", 0.1381, 0.5869, 0.3119], ["O", "6c", 0.1498, 0.3373, 0.0387]], "relaxed_in": "r²SCAN", "starting_structure": "a measured one from the Crystallography Open Database", "slab": {"atoms": 192, "thickness_A": 18.0, "surface_cell": {"a": 6.82, "b": 18.16, "gamma": 90.0}}}, "values": {"mean_surface_energy_J_per_m2": 0.8, "ionisation_energy_eV": [7.4, 7.27], "electron_affinity_eV": [1.12, 0.99], "ionisation_energy_hse06_eV": [8.27, 8.14], "electron_affinity_hse06_eV": [0.84, 0.71], "filled_surface_states_above_valence_top_eV": 0.41, "empty_surface_states_below_conduction_bottom_eV": 0.71, "mean_tensile_surface_stress_averaged_over_directions_N_per_m": 1.2, "outer_atoms_move_out_from_slab_middle_A": [{"O": -0.14}, {"O": -0.09}]}, "ground_state": {"method": "r²SCAN", "program": "dft", "energy_above_hull_meV_per_atom": 0, "magnetic_order": "none"}, "notes_on_the_results": {"notes": ["The gap is wider than any in our tests, so the band edges may be off by more than in those."]}, "run_times": {"this_property": ["The learned potential PET-OMat, first guess at the structure, which DFT may not use (24 atoms): 10 s on 4 vCPUs (AMD EPYC).", "The learned potential PET-OMat, screening and relaxations of candidate slabs, 4 runs (at most 128 atoms): from 2.1 min (1 face) to 8.9 min (12 faces) on 16 vCPUs, summing to 18 min.", "r²SCAN relaxation in a fixed cell, 4 runs (cell with vacuum): from 35 s (48 atoms, 9 k-points, 8 steps) to 3.4 min (192 atoms, 3 k-points, 9 steps) on 16 vCPUs (AMD EPYC), summing to 5.9 min.", "r²SCAN single point, 15 runs: from 15 s (48 atoms, 9 k-points, cell with vacuum) to 10 min (192 atoms, 24 k-points, cell with vacuum) on 16 vCPUs (AMD EPYC), summing to 41 min.", "r²SCAN single point, 5 runs: from 21 s (24 atoms, 42 k-points) to 35 s (48 atoms, 4 k-points, cell with vacuum) on 4 vCPUs (AMD EPYC), summing to 2.4 min.", "r²SCAN single point with band energies, 2 runs (cell with vacuum): 69 s (72 atoms, 9 k-points, bands at 16 k-points) and 7.1 min (192 atoms, 6 k-points, bands at 11 k-points) on 16 vCPUs (AMD EPYC).", "r²SCAN single point with band energies, 2 runs (24 atoms, bands at 1 k-point): 10 s (18 k-points) and 11 s (3×3×3 k-mesh) on 4 vCPUs (AMD EPYC).", "HSE06 single point with band energies (24 atoms, 18 k-points, bands at 1 k-point): 22 s on 16 vCPUs (AMD EPYC).", "HSE06 single point, 2 runs (cell with vacuum): 8.3 min (48 atoms, 4 k-points) and 53 min (120 atoms, 2 k-points) on 16 vCPUs (AMD EPYC).", "Together these used 36 vCPU-hours.", "These runs were for 5 cuts of its faces together."]}}